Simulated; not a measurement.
{"property": "core-level binding energies and their shifts (XPS)", "surface": "AlN(10-10), with one NH₂ on each top Al and one H on each top N", "species": "SiH2Cl2 (dichlorosilane), adsorbed whole. Its Si is bonded to 2 N of the surface. It accepts 2 hydrogen bonds.", "structure_from": "r²SCAN+rVV10 in our DFT code relaxed it, after a search with a learned potential. It's the lowest structure found in which the adsorbate stays whole, and its reactions, which may lead lower, weren't searched for. In that functional it lies at -1.03 eV from the clean slab and the free adsorbate.", "series": ["Core levels after adsorption of the chlorosilanes on AlN(10-10), with one NH₂ on each top Al and one H on each top N, changing the number of Cl", "Core levels after adsorption of SiH2Cl2 on AlN(10-10), changing how the surface is ended"], "slab": "The slab was cut from the bulk crystal, with 4 bilayers and the same ending on its back. That and the lowest 2 bilayers are held. The best arrangements from annealing with the learned potential PET-MAD-S were at most 0.01 eV lower in DFT. Here its cell has 48 Al, 60 N, 38 H, Si and 2 Cl in all, on 0.93 nm², which makes 1.08 of the added species per nm².", "definition": "A binding energy is the energy that takes one electron out of that atom's core shell, with the other electrons relaxed and the nuclei held, as in the main line of an X-ray photoelectron spectrum (XPS). It counts from the clean face's vacuum level, with the substrate's own lines held where they are on the clean face, as spectra are aligned in practice. A measured spectrum counts from the sample's Fermi level, and so lies several eV lower, so it's the distances between the lines here, the substrate's included, that compare with one. A shift is this line less the other, so that a positive one is a higher binding energy. Its initial-state part is the change in the depth of the shell's Kohn–Sham level without a hole, and its final-state part is the rest, which is negative where the hole is better screened. Satellites, multiplets and vibrations are left out.", "method": "Plane-wave PAW DFT in VASP 6.6.1, in r²SCAN, HSE06 and PBEsol, all on that one structure, with a cutoff of 450 eV, real-space projectors, Gaussian smearing of 0.05 eV, the Γ point, and the Coulomb kernel cut off across the vacuum. The PAW files are Al_GW, N_GW, H, Si_GW and Cl_GW. Each energy is the difference of two self-consistent total energies, with and without the hole (ΔSCF). The hole is spherical and has no spin, and the rest of the core is frozen. The runs have no spin. The electron leaves the slab. Our own classical correction turns the thin slab, with a hole in every cell, into a thick solid with one hole. It treats the hole as a charge in a layered dielectric (after Komsa and Pasquarello, Phys. Rev. Lett. 110, 095505, 2013), whose permittivity is the slab's own answer to a field in r²SCAN. With a hole the bands' fillings are held, with few or no empty bands, so VASP's warnings of too few bands and of their order are expected. The energy is minimised until a step gains under 3 meV, or for at most 16 steps (twice, if those still gain over 30), in PBEsol from the ground state's orbitals, and then in each other functional from the last one's. That aims at the state which grows out of the ground state, though where the hole pulls an empty level down, electrons can drift into it. Charges are Bader's, from critic2, and count the hole's own. They're only a rough guide to a shift, since a hole makes its atom's basin swell, and the border between two atoms of one element moves easily. So a species' gain of Bader electrons overstates what the hole draws from the slab, most of all where its atom is bonded to the surface. A bond here is a distance within about 0.4 Å of the sum of two covalent radii.", "scale": "The calculation gives only differences, so each functional is made to match one measured line of each element, which no shift depends on: Si 2p3/2 at 107.1 eV in SiH4 gas (our estimate from the 107.3 eV that Ozaki et al., 2016 give for Si 2p, which we take for the doublet's centre); Cl 2p3/2 at 207.39 eV in HCl gas (as given by Beach, 1985); N 1s at 405.52 eV in NH3 gas (as given by Jana and Herbert, 2023); Al 2p3/2 at 72.7 eV from the Fermi level in aluminium (as given by Preobrajenski et al., 2021), with HSE06 made to match r²SCAN on AlCl3 gas instead. ", "known_errors": "Our lab check was on OH, water and small molecules on oxides, half of them on TiO₂. r²SCAN missed 14 measured shifts between two lines of one element in one sample by 0.30 eV on average, or 11% of their mean size (HSE06 by 0.31 eV and PBEsol by 0.29 eV), and by 1.1 at most, and had the right sign in 14 of the 14 of 0.2 eV or more. It missed 4 distances between lines of unlike elements by 0.34 eV on average, or 0.16% (HSE06 by 0.26 eV and PBEsol by 0.53 eV), and by 0.5 at most. That met our own marks. It had no case like this one, with such a species on this sort of substrate, so these values' errors may be larger. The scale of Al is set in a metallic crystal, and carries over to other materials less well. On such scales r²SCAN's binding energies of gases were off from measurements by -0.1 to +0.1 eV for Sn, -1.2 to -0.3 eV for Ti, -1.1 to -0.3 eV for Cr, +0.3 to +0.4 eV for Fe and +0.2 to +0.9 eV for Co (at most 0.3%), and no other element was tested. A distance between such a line and another element's has that error too, and shifts between like compounds should be surer. On the molecules by which we chose the PAW files, r²SCAN's shifts differed on average from those of all-electron PySCF, whose whole core relaxes, by 0.18 eV for Si (7%; 6 molecules; 0.11 eV in the final-state part alone), 0.09 eV for Cl (3%; 7 molecules; 0.03 eV in the final-state part alone), 0.04 eV for N (1%; 8 molecules; 0.02 eV in the final-state part alone) and 0.15 eV for Al (6%; 6 molecules; 0.09 eV in the final-state part alone). In tests on a few insulators and semiconductors, a line moved by 0.03 eV on average and 0.16 at most with the holes twice as far apart, at the same coverage (21 holes, in PBEsol); by 0.03 eV on average and 0.10 at most with a thicker slab (9 holes, in PBEsol); by 0.01 eV on average and 0.08 at most with a finer k-mesh (15 holes, in PBEsol); by 0.03 eV on average and 0.13 at most with a cutoff of 600 eV and exact projectors (9 holes, in r²SCAN). Between our thin slabs of one compound, the distance of the substrate's own lines from each other varies by up to about 0.4 eV (0.7 in SrTiO₃). No shift of a surface species from a free molecule was checked against measurements, and such a one also has the error of the face's vacuum level. The lines are for this coverage, and include the field of the species in the other cells. In three PBEsol tests outside metals, a quarter of the coverage moved a line by 0.14 to 0.37 eV, or 14 to 27% of the species' change to the vacuum level. A line also depends on its structure: bonds 0.02 Å shorter moved one molecule's Hf 4f by 0.22 eV.", "doubts_on_the_structure": ["It counts as whole, but has 1 Si–Cl bond stretched by over 18%, and so has gone part of the way to a reaction."], "substrate": {"about": "Its own lines are of a hole on one atom near the clean slab's middle, which is only 6 Å under its outermost atoms, moved by their initial-state shifts to the mean of that element's atoms there.", "binding_energy_eV": {"Al 2p3/2": {"r²SCAN": 77.44, "HSE06": 77.36, "PBEsol": 77.21}, "N 1s": {"r²SCAN": 400.87, "HSE06": 400.94, "PBEsol": 400.94}}, "electronic_permittivity_in_the_slab's_middle_in_r²SCAN": 4.1, "change_of_the_vacuum_level_from_the_clean_face's_in_r²SCAN_eV": 1.64}, "lines": [{"line": "Si 2p3/2", "atom": "Si1", "which_is": "Si in SiH2Cl2, bonded to 2 H and 2 Cl, and to 2 N of the surface", "atoms_like_it_with_itself": 1, "bond_lengths_ang": {"H": [1.47, 1.47], "Cl": [2.35, 2.44], "surface N": [1.92, 1.92]}, "height_over_the_clean_face's_outermost_heavy_atom_ang": 0.9, "binding_energy_eV": {"r²SCAN": 105.19, "HSE06": 105.27, "PBEsol": 105.02}, "shifts": [{"from": "free SiH2Cl2's Si bonded to 2 H and 2 Cl", "eV": {"r²SCAN": -3.65, "HSE06": -3.61, "PBEsol": -3.72}, "initial-state_part_in_r²SCAN_eV": -2.07, "final-state_part_in_r²SCAN_eV": -1.58}], "in_r²SCAN": {"bader_charge_without_and_with_the_hole_e": [2.81, 2.18], "species'_gain_of_bader_electrons_with_the_hole": 0.47, "correction_for_the_hole's_images_already_included_eV": 4.03}}, {"line": "Cl 2p3/2", "atom": "Cl2", "which_is": "Cl in SiH2Cl2, bonded to Si", "atoms_like_it_with_itself": 2, "bond_lengths_ang": {"Si": [2.44]}, "hydrogen_bonds": ["accepted from N, 2.30 Å from the H"], "height_over_the_clean_face's_outermost_heavy_atom_ang": 1.4, "binding_energy_eV": {"r²SCAN": 201.69, "HSE06": 201.63, "PBEsol": 201.74}, "shifts": [{"from": "free SiH2Cl2's Cl bonded to Si", "eV": {"r²SCAN": -4.77, "HSE06": -4.81, "PBEsol": -4.72}, "initial-state_part_in_r²SCAN_eV": -3.08, "final-state_part_in_r²SCAN_eV": -1.69}], "in_r²SCAN": {"bader_charge_without_and_with_the_hole_e": [-0.77, 0.0], "species'_gain_of_bader_electrons_with_the_hole": 0.16, "range_of_the_like_atoms'_initial-state_shifts_from_this_one_eV": [0.0, 0.12], "correction_for_the_hole's_images_already_included_eV": 4.1}}, {"line": "N 1s", "atom": "N3", "which_is": "surface N bonded to 2 H and Al, and to Si of the species", "atoms_like_it_with_itself": 2, "bond_lengths_ang": {"H": [1.02, 1.02], "Al": [1.92], "species Si": [1.92]}, "hydrogen_bonds": ["donated to N, 2.34 Å from the H"], "height_over_the_clean_face's_outermost_heavy_atom_ang": 0.2, "binding_energy_eV": {"r²SCAN": 403.02, "HSE06": 403.04, "PBEsol": 402.94}, "shifts": [{"from": "the substrate's own line", "eV": {"r²SCAN": 2.15, "HSE06": 2.1, "PBEsol": 2.0}, "initial-state_part_in_r²SCAN_eV": 1.13, "final-state_part_in_r²SCAN_eV": 1.02}], "in_r²SCAN": {"bader_charge_without_and_with_the_hole_e": [-1.68, -1.47], "range_of_the_like_atoms'_initial-state_shifts_from_this_one_eV": [0.0, 0.05], "correction_for_the_hole's_images_already_included_eV": 3.92}}], "agreement_of_the_functionals": {"shifts_whose_sign_they_agree_on": 3, "shifts_whose_sign_they_disagree_on": 0, "their_mean_span": "0.12 eV, or 3% of the shifts' mean size"}, "clean_face's_top_atoms'_binding_energies_in_r²SCAN_eV": ["N bonded to 2 H and Al, 0.0 Å deep: 401.86", "N bonded to H and 3 Al, 1.8 Å deep: 401.85", "N bonded to 4 Al, 2.7 Å deep: 400.91"], "structure": {"about": "In Å, with z along the outward normal. The atoms with lines are numbered, and the rest of the species and the slab's nearest atoms follow.", "cell_ang": [[10.556, 0.0, 0.0], [-4.685, 8.773, 0.0], [0.0, 0.0, 26.0]], "atoms": ["Si1 0.00 0.00 0.00", "Cl2 -1.03 -2.14 0.55", "N3 -1.73 0.43 -0.73", "H 0.36 -0.72 -1.23", "H -0.29 0.46 1.37", "Cl 2.21 -0.49 0.65", "H -2.04 1.34 -0.38", "H -2.39 -0.23 -0.31", "H -0.66 -2.20 -1.72", "H 2.19 -0.67 -1.71", "Al -1.97 0.44 -2.64", "N 0.68 1.64 -0.72", "Al 0.57 -1.07 -3.50", "N -0.50 -2.40 -2.72", "N 2.28 -0.90 -2.72", "H 1.62 1.80 -0.35", "H 0.15 2.43 -0.33", "H 2.95 -2.87 -0.20", "H -3.53 -1.86 -0.40", "N -0.31 0.61 -3.52", "H -3.12 2.52 -1.89", "N -2.86 2.07 -2.80", "Al 0.75 1.88 -2.63", "H 5.94 3.93 -0.31", "H 3.81 2.09 -0.33", "N -4.33 -1.42 -0.84", "H 3.62 3.70 -0.15", "N -3.02 -0.85 -3.52", "N 3.56 -3.19 -0.95", "H -4.98 -1.16 -0.10"]}, "run_times": ["the ground state of a slab in VASP, in PBEsol and then r²SCAN and then HSE06, with its answer to a field (149 atoms): 1,547 s on 16 vCPUs (AMD EPYC).", "a core hole of a slab in VASP, in PBEsol and then r²SCAN and then HSE06, 3 runs (149 atoms): 414 to 540 s each on 16 vCPUs (AMD EPYC, Intel Xeon)."]}